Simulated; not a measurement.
{"formula": "Rh2SnTe", "space_group": "P2_1/c", "property": "relaxed structure and formation energy", "method": {"name": "r²SCAN", "program": "our DFT code", "known_error": "On compounds other than oxides and halides in our tests, it missed measured formation enthalpies by 0.06 eV per atom and volumes by 1.6% on average. Its competing phases and elements may have used any of our builds. Put on one zero, their energies agreed within 0.13 meV per atom in nine of ten, but about one magnetic run in fifty ended in another state."}, "notes": ["A learned potential took the relaxation's first steps, and DFT finished it. No distortion of lower symmetry was looked for, except any that an order of spins or orbitals brings, so the crystal may be unstable against one.", "The values with spin–orbit coupling rest on a further run, with no atom moved. All the others leave it out. In our tests on six compounds, our DFT code and VASP differed by 0.01 eV per atom on average in the coupling's effect on the formation energy.", "The hull is built from a list of measured and predicted phases of these elements, in the same method. Most of those were relaxed by a learned potential and then loosely by DFT, which in a few left the potential's cell as it was.", "In our tests the cohesive energies of 22 transition metals missed by 0.4 eV per atom on average, and a compound carries its elements' errors in proportion.", "The states at the Fermi level are averaged over about 0.1 eV.", "A label such as Rh1 counts that element's sites, in the structure's order.", "The formation energy is relative to fcc Rh, grey Sn and trigonal Te.", "Our list of phases has no other structure of this formula, so none was compared."], "values": {"formation_energy_eV_per_atom": -0.439, "energy_above_hull_meV_per_atom": 27, "cohesive_energy_eV_per_atom": 4.54, "band_gap_eV": 0.0, "states_at_fermi_level_per_eV_per_atom": 0.42, "unenhanced_sommerfeld_coefficient_mJ_per_K2_per_mol_of_atoms": 0.99, "density_g_per_cm3": 9.95, "volume_Å3_per_atom": 18.87, "magnetic_order": "none", "formation_energy_with_spin_orbit_eV_per_atom": -0.428, "band_gap_with_spin_orbit_eV": 0.0, "states_at_fermi_level_with_spin_orbit_per_eV_per_atom": 0.43, "dimensions_of_bonding": 3, "is_polar": false, "nearest_neighbours_Å": {"Rh–Te": 2.59, "Rh–Sn": 2.63}, "neighbours": {"Rh1": "4 Te at 2.59 to 2.76 Å, 2 Sn at 2.72 and 2.75 Å and 4 Rh (2 at 3.05, 1 at 3.19 and 1 at 3.21 Å)", "Rh2": "4 Sn at 2.63 to 2.84 Å, 2 Te at 2.65 and 2.67 Å and 4 Rh (2 at 3.06, 1 at 3.21 and 1 at 3.24 Å)", "Sn": "6 Rh at 2.63 to 2.84 Å, 1 Te at 3.31 Å and 1 Sn at 3.31 Å [1 more Te at 3.72 Å]", "Te": "6 Rh at 2.59 to 2.76 Å and 1 Sn at 3.31 Å"}, "lowest_mixture_of_other_formulas": [{"formula": "Rh4Sn3Te", "space_group": "Pm", "share_of_atoms": 0.667, "formation_energy_eV_per_atom": -0.5, "structure_is_by_analogy": true}, {"formula": "RhTe", "space_group": "P2_1/c", "share_of_atoms": 0.333, "formation_energy_eV_per_atom": -0.397, "structure_is_by_analogy": true}], "energy_above_that_mixture_meV_per_atom": 27}, "structure": {"cell": {"a": 7.889, "b": 6.412, "c": 5.968, "beta": 90.11}, "sites": [["Rh", "4e", 0.121, 0.1995, 0.0086], ["Rh", "4e", 0.3706, 0.6959, 0.4942], ["Sn", "4e", 0.3797, 0.0994, 0.2988], ["Te", "4e", 0.1327, 0.5843, 0.1995]], "relaxed_in": "r²SCAN", "before_relaxation": {"source": "a calculated one from the Alexandria database", "space_group": "P2_1/c", "cell": {"a": 7.958, "b": 6.428, "c": 6.012, "beta": 90.1}, "sites": [["Rh", "4e", 0.1204, 0.1963, 0.0108], ["Rh", "4e", 0.3694, 0.6937, 0.4926], ["Sn", "4e", 0.3799, 0.1009, 0.3016], ["Te", "4e", 0.1317, 0.5852, 0.1973]]}}, "notes_on_the_results": {"notes": ["Through its 4 Te, Rh1 shares edges with 5 Rh, and corners with 10 Rh (Rh–Te–Rh 75 to 137°). Through its 2 Te, Rh2 shares an edge with 1 Rh, and corners with 8 Rh (Rh–Te–Rh 70 to 137°). That count leaves out Sn.", "The relaxed crystal is itself among the listed phases, one from Alexandria.", "No lower state came from starting with parallel spins."]}, "run_times": {"relaxation_and_ground_state": ["The learned potential PET-MAD, first guess at the structure, which DFT may not use (16 atoms): 11 s on 4 vCPUs (AMD EPYC).", "Our DFT code, r²SCAN single point (16 atoms, 36 k-points, spin-polarised): 17 s on 4 vCPUs (AMD EPYC).", "Our DFT code, r²SCAN single point, 4 runs (16 atoms): from 6 s (120 k-points, light settings) to 23 s (120 k-points, spin-polarised, light settings) on 16 vCPUs (Intel Xeon), summing to 75 s.", "Our DFT code, r²SCAN relaxation (16 atoms, 120 k-points, 6 steps): 25 s on 16 vCPUs (Intel Xeon).", "Our DFT code, r²SCAN single point with band energies (16 atoms, 150 k-points, bands at 224 k-points): 28 s on 16 vCPUs (Intel Xeon).", "Our DFT code, r²SCAN single point with density of states (16 atoms, 64 k-points, 512-point k-mesh for the density of states): 23 s on 16 vCPUs (Intel Xeon).", "Our DFT code, r²SCAN+SOC single point with density of states (16 atoms, 64 k-points, 512-point k-mesh for the density of states): 82 s on 16 vCPUs (Intel Xeon).", "Together these used 64 vCPU-minutes."]}}